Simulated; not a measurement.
{"material": "ZnO with Cd on 25% of the cation sites, as a (0001) film at 0% biaxial strain", "series": ["ZnO with 12 X on cation sites, in a cell of 48 formula units, as a film at 0% strain: the element X changes", "ZnO with n Cd on cation sites, in a cell of 48 formula units, as a film at 0% strain: the number n changes", "ZnO with 12 Cd on cation sites, in a cell of 48 formula units, as a film: the strain changes"], "method": "Plane-wave PAW DFT in our DFT code, with static nuclei, in a neutral periodic cell of 48 formula units, Zn36Cd12O48. Structures were searched with the learned potential PET-MAD, which also proposed the steps, and relaxed on r²SCAN+rVV10's forces at the k-point (¼, ¼, ¼). Values in r²SCAN, PBEsol and LDA are each relaxed again in that functional, on its own lattice, and HSE06's are single points on the r²SCAN+rVV10 structures. Energies, gaps and charges are taken on four k-points that include Γ, after a search for lower electronic states, which also tries spin in the main method, and in the others if the gap is narrow. A gap is between the last filled and the first empty level there, a defect's included. The smooth cutoff is centred at 570 eV, or 510 eV in HSE06. The film is a bulk cell with no surfaces, whose plane is held at this strain from the same composition's stress-free wurtzite phase (positive is tensile). Its height is free. The cations are in one fixed quasi-random arrangement. Coordinations are Hoppe's effective ones, with their weighted bond lengths. The dopants' and vacancies' sites aren't searched again in the reversed state, so it can differ in energy. Uniform reversal is a climbing elastic band on which the columns of atoms along c are held in step. The atoms are otherwise free. A barrier is its top over the starting state. That top wasn't tested for a second unstable direction, so a lower way may lie beside it. The polarisation is half the charge that a reversal moves along c, by Berry phases. Those phases, and the images' and the reversed state's energies, are at (¼, ¼, ¼). The steepest slope is the field along c at which the band's own path would run downhill throughout. Nothing is relaxed in a field, so it only estimates the intrinsic coercive field. Real films switch by nuclei and moving walls, at lower fields. The free path holds no atoms, and its barrier depends on the cell's size. It was searched with PET-MAD, on which its way between the saddles rests. The other methods have only the saddle that is highest in the main one.", "known_errors": ["The checks against measurements give mean differences, for r²SCAN+rVV10 unless another method is named. Our marks were set beforehand. A value's is in brackets, and changes between compositions or stresses have to be within 50% of their size, with 80% going the right way.", "The polarisation, against the remanent one of AlScN, AlBN, AlYN, AlGdN, GaScN and ZnMgO films: 7% off on 15 values (mark 10%); the changes are 37% off; 6 of 6 go the right way. This met our marks.", "The steepest slope of a uniform reversal's energy against its polarisation, in stress-free cells, against alloy films' coercive fields: 4.0 times as large on 9 values (mark 50%). This missed our marks. In clamped AlScN it's 6 times. Films switch by nuclei and moving walls.", "That slope's relative changes, against those of coercive fields: the changes are 39% off; 12 of 14 go the right way. This met our marks.", "Barriers have no measured values. Other dopants weren't checked, nor the effects of vacancies.", "VASP's r²SCAN+rVV10 differs by 1% on 6 barriers (of 228 meV per formula unit on average).", "In undoped crystals, on 24 barriers (of 409 meV per formula unit on average), the differences from the RPA are 3% for r²SCAN+rVV10, 4% for r²SCAN, 8% for PBEsol, 4% for LDA and 2% for HSE06.", "The free path is searched twice, the second time harder, and the lower sound one is kept. ", "Our DFT code warns that the Berry phases' mesh is coarse, but 2×2×4 k-points changed 7 polarisations by 0.2% at most.", "Another quasi-random arrangement of the dopants changed 12 uniform barriers by 4% on average, and 19 meV per formula unit at most."], "starting_state": {"r²SCAN+rVV10": {"a_A": 3.319, "c_A": 5.303, "c_over_a": 1.598, "mean_u": 0.3824, "least_and_most_buckling_of_a_column_A": [0.43, 0.7], "volume_per_cation_site_A3": 25.3, "by_element": {"Zn": {"coordination": 4.0, "bond_A": 1.973, "bader_charge_e": 1.29}, "Cd": {"coordination": 4.0, "bond_A": 2.177, "bader_charge_e": 1.21}, "O": {"coordination": 3.8, "bond_A": 2.004, "bader_charge_e": -1.27}}, "mean_stress_in_the_plane_GPa": 0.0}, "gap_eV": {"r²SCAN+rVV10": 0.76, "HSE06": 2.0}}, "uniform_reversal": {"by the layered hexagonal structure": {"motion": "Each buckled layer flattens, and buckles the other way.", "barrier_meV_per_formula_unit": {"r²SCAN+rVV10": 217.3, "r²SCAN": 226.7, "PBEsol": 225.9, "LDA": 241.9, "HSE06": 284.7}, "polarisation_uC_per_cm2": {"r²SCAN+rVV10": 79.1, "r²SCAN": 78.6, "PBEsol": 79.6, "LDA": 82.0}, "steepest_slope_as_a_field_there_and_back_MV_per_cm": {"r²SCAN+rVV10": [34.9, 33.1], "r²SCAN": [26.4, 26.4], "PBEsol": [27.9, 26.8], "LDA": [33.4, 32.8]}, "reversed_state's_energy_meV_per_formula_unit": {"r²SCAN+rVV10": 0.9, "r²SCAN": 0.8, "PBEsol": 0.7, "LDA": 0.7}, "r²SCAN+rVV10": {"anions'_mean_travel_against_the_cations_A": 1.247, "effective_charge_of_an_anion_over_that_travel_e": -2.0, "images": {"charge_switched_uC_per_cm2": [0.0, 0.8, 2.4, 5.5, 10.2, 17.6, 29.1, 44.2, 60.9, 78.4, 96.1, 113.2, 128.5, 140.2, 147.6, 152.5, 155.6, 157.3, 158.1], "energy_meV_per_formula_unit": [0.0, 3.1, 12.6, 29.5, 53.6, 85.1, 125.5, 169.2, 204.3, 218.3, 205.3, 170.2, 126.4, 86.0, 54.3, 29.7, 13.3, 3.9, 0.9], "largest_force_left_eV_per_A": 0.04}}, "top": {"r²SCAN+rVV10": {"a_A": 3.319, "c_A": 4.793, "c_over_a": 1.444, "mean_u": 0.4992, "least_and_most_buckling_of_a_column_A": [0.0, 0.01], "volume_per_cation_site_A3": 22.87, "by_element": {"Zn": {"coordination": 3.4, "bond_A": 1.923, "bader_charge_e": 1.3}, "Cd": {"coordination": 4.2, "bond_A": 2.172, "bader_charge_e": 1.23}, "O": {"coordination": 3.3, "bond_A": 1.964, "bader_charge_e": -1.28}}, "mean_stress_in_the_plane_GPa": -13.5}, "gap_eV": {"r²SCAN+rVV10": 1.14, "HSE06": 2.33}}}}, "lowest_free_path_found": {"search": "PET-MAD relaxed 10 paths, towards 1 reversed state. The one that was kept, by its r²SCAN+rVV10 top, began as the route by the layered hexagonal structure, taken by single columns. It has 16 high summits in PET-MAD, of which r²SCAN+rVV10 refined 1.", "barrier_meV_per_formula_unit": {"r²SCAN+rVV10": 60.1, "r²SCAN": 54.3, "PBEsol": 52.2, "LDA": 59.6, "HSE06": 50.8}, "r²SCAN+rVV10": {"barrier_eV_per_cell": 2.88, "barrier_over_the_lowest_uniform_one": 0.28, "columns_at_the_top": {"under a fifth of the way": 15, "on their way": 1, "over four fifths of the way": 8}}, "top": {"r²SCAN+rVV10": {"a_A": 3.319, "c_A": 5.385, "c_over_a": 1.622, "mean_u": 0.4634, "least_and_most_buckling_of_a_column_A": [-0.72, 0.74], "volume_per_cation_site_A3": 25.69, "by_element": {"Zn": {"coordination": 3.9, "bond_A": 1.963, "bader_charge_e": 1.29}, "Cd": {"coordination": 4.0, "bond_A": 2.173, "bader_charge_e": 1.21}, "O": {"coordination": 3.7, "bond_A": 1.995, "bader_charge_e": -1.27}}, "mean_stress_in_the_plane_GPa": -1.4}, "gap_eV": {"r²SCAN+rVV10": 0.76, "HSE06": 2.02}}}, "changes": {"from": "ZnO with Cd on 25% of the cation sites, stress-free", "the barrier to uniform reversal by the layered hexagonal structure, in meV per formula unit": {"r²SCAN+rVV10": 123.6, "r²SCAN": 121.6, "PBEsol": 118.6, "LDA": 133.0, "HSE06": 164.0, "methods_agree_on_the_sign": "yes"}, "the barrier on the lowest free path found, in meV per formula unit": {"r²SCAN+rVV10": 1.8, "r²SCAN": 0.5, "PBEsol": 0.4, "LDA": 1.0, "HSE06": 1.4, "methods_agree_on_the_sign": "too close to tell"}, "the polarisation that reverses by the layered hexagonal structure, in μC/cm²": {"r²SCAN+rVV10": 0.1, "r²SCAN": 0.0, "PBEsol": -0.1, "LDA": -0.1, "methods_agree_on_the_sign": "too close to tell"}}, "r²SCAN+rVV10_structure_at_the_top_by_the_layered_hexagonal_structure": {"cell_A": [[9.958, 0.0, 0.0], [0.0, 11.499, 0.0], [0.0, 0.0, 9.585]], "fractional_positions": {"Zn": "0.0271 0.0131 0.9732; 0.1283 0.2609 0.9734; 0.9784 0.1652 0.2253; 0.1997 0.4113 0.2274; 0.0158 0.0078 0.4695; 0.1377 0.2556 0.4703; 0.9651 0.1674 0.7175; 0.1883 0.4154 0.7144; 0.0301 0.5009 0.9595; 0.9648 0.6667 0.2274; 0.1866 0.9251 0.2187; 0.0254 0.5087 0.4801; 0.1267 0.7599 0.4714; 0.9572 0.6613 0.7168; 0.1794 0.9187 0.7250; 0.3080 0.1709 0.2236; 0.5354 0.4035 0.2196; 0.4863 0.2447 0.4720; 0.3581 0.5007 0.9693; 0.4723 0.7426 0.9645; 0.5237 0.9179 0.2236; 0.4745 0.7484 0.4770; 0.5334 0.9072 0.7180; 0.8080 0.2554 0.9754; 0.6468 0.1592 0.2213; 0.6955 0.9998 0.4707; 0.8090 0.2536 0.4655; 0.6516 0.1568 0.7197; 0.8700 0.4108 0.7191; 0.7067 0.5056 0.9751; 0.7987 0.7522 0.9716; 0.8617 0.9127 0.2313; 0.7044 0.5023 0.4629; 0.8012 0.7520 0.4695; 0.6463 0.6646 0.7201; 0.8654 0.9126 0.7103", "Cd": "0.1112 0.7570 0.9745; 0.3763 0.0026 0.9718; 0.4659 0.2593 0.9665; 0.3620 0.9999 0.4710; 0.2923 0.1589 0.7202; 0.5494 0.4115 0.7199; 0.2811 0.6582 0.2212; 0.3712 0.5015 0.4728; 0.2905 0.6681 0.7226; 0.7179 0.9977 0.9709; 0.8883 0.4139 0.2189; 0.6219 0.6617 0.2177", "O": "0.0171 0.0067 0.2208; 0.1415 0.2552 0.2207; 0.9778 0.1683 0.4705; 0.1789 0.4156 0.4693; 0.0164 0.0109 0.7211; 0.1213 0.2635 0.7227; 0.9719 0.1683 0.9717; 0.1902 0.4163 0.9718; 0.0573 0.5241 0.2185; 0.1163 0.7733 0.2285; 0.9697 0.6646 0.4705; 0.1713 0.9187 0.4781; 0.0260 0.5077 0.7203; 0.1109 0.7642 0.7164; 0.9456 0.6445 0.9729; 0.1843 0.9256 0.9646; 0.3525 0.0069 0.2237; 0.4835 0.2442 0.2250; 0.3103 0.1812 0.4623; 0.5488 0.4020 0.4662; 0.3571 0.9821 0.7186; 0.4870 0.2356 0.7119; 0.2862 0.1679 0.9807; 0.5315 0.4323 0.9719; 0.3678 0.4879 0.2178; 0.4547 0.7683 0.2273; 0.3000 0.6779 0.4731; 0.5411 0.9030 0.4775; 0.3534 0.4906 0.7243; 0.4854 0.7470 0.7132; 0.3082 0.6619 0.9704; 0.5405 0.8941 0.9631; 0.6889 0.9970 0.2229; 0.8123 0.2427 0.2272; 0.6523 0.1590 0.4668; 0.8640 0.4134 0.4727; 0.6948 0.9975 0.7180; 0.8063 0.2560 0.7131; 0.6510 0.1689 0.9731; 0.8632 0.4105 0.9648; 0.6942 0.4914 0.2152; 0.8085 0.7556 0.2305; 0.6414 0.6576 0.4723; 0.8564 0.9126 0.4687; 0.7213 0.5154 0.7220; 0.8058 0.7583 0.7099; 0.6431 0.6622 0.9650; 0.8906 0.8935 0.9720"}}, "run_times": ["one route's r²SCAN+rVV10 relaxations and elastic bands in our DFT code, with starts and steps from PET-MAD (96 atoms): 1,892 s on 8 vCPUs (AMD EPYC 9755).", "a search for paths with PET-MAD, and its r²SCAN+rVV10 saddles in our DFT code, 2 runs (96 atoms): 2,610 to 5,383 s each on 16 vCPUs (Intel Xeon Platinum 8375C, Intel Xeon Platinum 8488C).", "r²SCAN+rVV10 single points in our DFT code, with a search for lower electronic states and Bader charges (96 atoms): 568 s on 8 vCPUs (AMD EPYC 9755).", "the phases, bands and saddle relaxed again in r²SCAN, in our DFT code, with steps from PET-MAD (96 atoms): 1,666 s on 8 vCPUs (AMD EPYC 9755).", "r²SCAN single points in our DFT code, with a search for lower electronic states (96 atoms): 148 s on 8 vCPUs (AMD EPYC 9755).", "the phases, bands and saddle relaxed again in PBEsol, in our DFT code, with steps from PET-MAD (96 atoms): 2,075 s on 8 vCPUs (AMD EPYC 9755).", "PBEsol single points in our DFT code, with a search for lower electronic states (96 atoms): 741 s on 8 vCPUs (AMD EPYC 9755).", "the phases, bands and saddle relaxed again in LDA, in our DFT code, with steps from PET-MAD (96 atoms): 1,188 s on 8 vCPUs (AMD EPYC 9755).", "LDA single points in our DFT code, with a search for lower electronic states (96 atoms): 262 s on 8 vCPUs (AMD EPYC 9755).", "HSE06 single points in our DFT code, with a search for lower electronic states (96 atoms): 66 s on one H100.", "r²SCAN+rVV10 single points in our DFT code, with a search for lower electronic states and Berry phases (96 atoms): 350 s on 8 vCPUs (AMD EPYC 9755).", "r²SCAN single points in our DFT code, with a search for lower electronic states and Berry phases (96 atoms): 340 s on 8 vCPUs (AMD EPYC 9755).", "PBEsol single points in our DFT code, with a search for lower electronic states and Berry phases (96 atoms): 268 s on 8 vCPUs (AMD EPYC 9755).", "LDA single points in our DFT code, with a search for lower electronic states and Berry phases (96 atoms): 210 s on 8 vCPUs (AMD EPYC 9755)."]}